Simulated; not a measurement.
{"formula": "Hf2NiAl3", "space_group": "R-3m", "property": "phonon-limited electrical resistivity", "method": {"name": "An attempt at harmonic phonons and their coupling to each spin's electrons by linear response in PBEsol, without spin–orbit coupling", "program": "dft", "known_error": "It leaves out magnons and disorder of the spins, and in our tests it gave 0.24 to 0.79 times the measured resistivities of seven magnets that are ordered at 300 K, and Fe's current a polarisation of 21%, against 77% measured in a film (arXiv:2412.20531)."}, "notes": ["It's in PBEsol since we don't run r²SCAN's linear response on magnets."], "caution": "The crystal's structure or ground state is in some doubt; see the notes after the results.", "structure": {"cell": {"a": 5.21, "c": 12.341}, "sites": [["Hf", "6c", 0, 0, 0.3735], ["Ni", "3a", 0, 0, 0], ["Al", "9d", 0.5, 0, 0.5]], "relaxed_in": "r²SCAN", "starting_structure": "a calculated one from the Materials Project"}, "values": {"resistivity_300K_microohm_cm": null}, "ground_state": {"method": "r²SCAN", "program": "dft", "energy_above_hull_meV_per_atom": 11, "magnetic_order": "antiferromagnetic"}, "notes_on_the_results": {"notes": ["No value is given. PBEsol loses its moments, so the response would be of another state than the ground state's. Either state may be the real one.", "The remaining notes are on the crystal's structure and ground state.", "Only some starts reach its moments, and DFT often gives such a metal moments that the real one lacks, so this one's may not be real."]}, "run_times": {"this_property": ["PBEsol single point (12 atoms, 49 k-points, spin-polarised): 7 s on 4 vCPUs (Intel Xeon 6975P-C).", "PBEsol relaxation (12 atoms, 196 k-points, 5 steps): 26 s on 4 vCPUs (Intel Xeon).", "PBEsol single point, 2 runs (12 atoms, 500 k-points): 21 s and 36 s (spin-polarised) on 4 vCPUs (Intel Xeon).", "Together these used 6.0 vCPU-minutes."]}}